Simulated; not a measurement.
{"formula": "Zr6FeP2", "space_group": "P-62m", "property": "magnetic ordering temperature, exchange couplings and magnons", "method": {"name": "r²SCAN linear response, with a classical Monte Carlo", "program": "The DFT code and UppASD 6.0.2"}, "notes": ["The spins are turned slightly, with all the electrons free to relax, and the energy is mapped on E = −Σ J e·e over pairs of unit vectors, so a positive J favours parallel spins.", "The model leaves out anisotropy, which can hold a collinear order against a small gain.", "The Curie–Weiss temperature is much rougher than an ordering temperature, and can have the wrong sign where couplings compete.", "A coupling's neighbours are the number of such pairs that an atom of its first site has, on average.", "The remaining notes are on the crystal's structure and ground state.", "r²SCAN puts the magnetic metals Cr, Fe and Co too low in energy beside many of their compounds, so one that has been made can seem unstable, most of all where that element is among its competing phases.", "r²SCAN can give a metal moments that are too large, or that the real one lacks, and can choose the wrong order."], "caution": "Some of these results are doubtful; see the notes after them.", "structure": {"cell": {"a": 7.329, "c": 3.626}, "sites": [["Zr", "3f", 0.4191, 0, 0], ["Zr", "3g", 0.7501, 0, 0.5], ["Fe", "1a", 0, 0, 0], ["P", "2d", "1/3", "2/3", 0.5]], "relaxed_in": "r²SCAN", "starting_structure": "a calculated one from the Alexandria database"}, "values": {"neel_temperature_K": null, "mean_field_temperature_K": null, "curie_weiss_temperature_K": 223, "model_keeps_the_order": false, "magnon_bandwidth_meV": null, "mean_spins_with_what_they_induce_μB": {"Fe": 1.74}, "chief_couplings": [{"pair": "Fe–Fe", "distance_Å": 3.63, "neighbours": 2, "spins": "parallel", "J_meV": 35.0}, {"pair": "Fe–Fe", "distance_Å": 7.25, "neighbours": 2, "spins": "parallel", "J_meV": 2.7}, {"pair": "Fe–Fe", "distance_Å": 8.18, "neighbours": 12, "spins": "67% opposed", "J_meV": -0.48}, {"pair": "Fe–Fe", "distance_Å": 10.31, "neighbours": 8, "spins": "opposed", "J_meV": -0.8}, {"pair": "Fe–Fe", "distance_Å": 10.31, "neighbours": 4, "spins": "parallel", "J_meV": -0.3}]}, "ground_state": {"method": "r²SCAN", "program": "dft", "energy_above_hull_meV_per_atom": 88, "magnetic_order": "antiferromagnetic"}, "notes_on_the_results": {"notes": ["In this calculation it is a metal.", "All of one atom's couplings add up to: Fe +83.8 meV. In such a sum each counts as positive where it favours this order. The model fades them out between 12 and 24 Å, and each sum is of the faded ones, though the chief couplings are given whole. Pairs that the crystal's symmetry relates have different couplings in this order, which no Heisenberg model on a rigid lattice would give. The couplings are therefore averaged, and then add up to: Fe +81.2 meV. In the model, parallel spins lie 12 meV per spin above this order, with the structure held.", "Cooled in UppASD, the model ends in a spiral or canted state, 1.4 meV per spin below this order. That gain is 3.4% of the cooled state's energy. In that state the Fe–Fe pairs at 13.20 Å that are opposed in this order have a mean cosine of +1.00, and the Fe–Fe pairs at 14.62 Å that are opposed in this order have a mean cosine of +1.00. That is for the averaged couplings. With those that were calculated, a small turn lowers this order's energy.", "In a classical Monte Carlo (UppASD) the cooled state orders at 110 K, against 325 K in mean field. Since that state isn't the collinear order that was calculated, neither of its temperatures is given as a value. Couplings from small turns may not hold so far from the calculated order, so they suggest only that turning some spins would lower it.", "The response is on a k-mesh of 256 points, with a smearing of 0.1 eV.", "A metal's distant couplings converge slowly. In our test on 142 metals of up to 16 atoms, by the force theorem, a k-mesh 1.5 times as fine, with the couplings faded out by 36 Å, changed the mean-field temperature by a median 1%. It changed those stiffnesses and magnon speeds that we would give as values by a median 3%, and one in ten by over 14%, and it reversed the order's stability against small turns in 9 of the metals."]}, "run_times": {"this_property": ["r²SCAN single point (18 atoms, 48 k-points, spin-polarised, light settings): 36 s on 4 vCPUs (Intel Xeon).", "r²SCAN single point with exchange couplings (18 atoms, 256 k-points, spin-polarised): 17 min on 16 vCPUs (Intel Xeon).", "UppASD, classical Heisenberg Monte Carlo temperature scan with the model's ground state (2 spins and 336 couplings per cell, supercells of some thousands of spins): 3.2 min on 2 vCPUs (Intel Xeon).", "Together these used 4.7 vCPU-hours."]}}